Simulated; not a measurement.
{"formula": "SrMg2H6", "space_group": "P4/mmm", "property": "effective masses", "method": {"name": "r²SCAN without spin–orbit coupling or phonons, as the bare bands' conductivity masses, averaged over each edge's carriers at 300 K", "program": "The DFT code and BoltzTraP2 26.3.1", "known_error": "In our tests against HSE06 with spin–orbit coupling, r²SCAN's mean masses were 8% off for the electrons of 12 semiconductors and 13% off for the holes of nine, which were mostly too light."}, "notes": ["A carrier's mass is the harmonic mean over directions.", "The distance to the next band is the least at one k-point, among the states within 0.1 eV of the edge.", "The remaining notes are on the crystal's structure and ground state.", "The gap in r²SCAN is typically 20 to 30% too narrow, by our tests."], "values": {"electron_mass_mₑ": 0.49, "electron_masses_by_direction_mₑ": {"in the ab plane": 0.46, "along c": 0.54}, "electron_density_of_states_mass_mₑ": 0.79, "effective_density_of_conduction_states_at_300_K_per_cm3": 1.8e+19, "conduction_bottom_at": "X", "distance_to_the_next_conduction_band_eV": 1.84, "hole_mass_mₑ": 0.68, "hole_masses_by_direction_mₑ": {"in the ab plane": 0.66, "along c": 0.71}, "hole_density_of_states_mass_mₑ": 1.1, "effective_density_of_valence_states_at_300_K_per_cm3": 3e+19, "valence_top_at": "X", "distance_to_the_next_valence_band_eV": 1.9}, "structure": {"cell": {"a": 3.783, "c": 7.982}, "sites": [["Sr", "1a", 0, 0, 0], ["Mg", "2h", 0.5, 0.5, 0.2744], ["H", "1c", 0.5, 0.5, 0], ["H", "1d", 0.5, 0.5, 0.5], ["H", "4i", 0, 0.5, 0.2137]], "relaxed_in": "r²SCAN", "starting_structure": "a calculated one, made by putting other elements into a structure from the Materials Project or the Crystallography Open Database and relaxing it with the learned potential PET-OMat"}, "ground_state": {"method": "r²SCAN", "program": "dft", "energy_above_hull_meV_per_atom": 2, "magnetic_order": "none"}, "run_times": {"this_property": ["r²SCAN single point with band energies, 4 runs (9 atoms, 72 k-points): from 7 s (bands at 35 k-points) to 12 s (bands at 219 k-points) on 4 vCPUs (Intel Xeon), summing to 39 s.", "r²SCAN single point with band energies, 2 runs (9 atoms, 72 k-points, bands at 320 k-points): 2 to 4 s each on 16 vCPUs (AMD EPYC).", "BoltzTraP2, band interpolation and Boltzmann transport (9 atoms, 2 bands, 436 irreducible k-points): 15 s on 4 vCPUs (AMD EPYC).", "Together these used 5.2 vCPU-minutes."]}}